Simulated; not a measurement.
{"formula": "YIrSi", "space_group": "P4/nmm", "property": "electric field gradients and quadrupole couplings", "method": {"name": "r²SCAN", "program": "dft", "known_error": "These runs use the DFT code's usual PAW data, as the ground state did."}, "notes": ["The gradients are for atoms at rest. Vzz is the tensor's principal value of largest size. A coupling is the size of eQVzz/h, for the isotope's tabulated quadrupole moment Q (Stone, IAEA, INDC(NDS)-0833, 2021).", "Spin–orbit coupling is left out, which can move the gradients at and beside Ir. In our tests it moved some heavy elements' by next to nothing, and Bi's in Bi₂Se₃ by over half.", "The gradients are those of the magnetic state, whose order, uneven filling of the orbitals or slight distortion can give a site a gradient or an asymmetry that the structure's symmetry forbids. Where it makes a site's atoms differ, the largest is given. An NQR line leaves out the hyperfine field of that order, which would split it."], "caution": "Some of these results are doubtful; see the notes after them.", "structure": {"origin_choice": 2, "cell": {"a": 4.054, "c": 6.914}, "sites": [["Y", "2c", 0.25, 0.25, 0.3288], ["Ir", "2a", 0.75, 0.25, 0], ["Si", "2c", 0.25, 0.25, 0.801]], "relaxed_in": "r²SCAN", "starting_structure": "a calculated one from the Alexandria database"}, "values": {"sites": {"Y": {"Vzz_1e21_V_per_m2": -3.9, "asymmetry": 0.0}, "Ir": {"Vzz_1e21_V_per_m2": -4.05, "asymmetry": 0.0, "Vzz_axis": "along c", "isotope": "191Ir", "quadrupole_coupling_size_MHz": 79.8, "highest_NQR_line_MHz": 39.9}, "Si": {"Vzz_1e21_V_per_m2": -1.17, "asymmetry": 0.0}}}, "ground_state": {"method": "r²SCAN", "program": "dft", "energy_above_hull_meV_per_atom": 68, "magnetic_order": "ferromagnetic", "kind_of_order_is_decided_in_this_method": false}, "notes_on_the_results": {"notes": ["By Löwdin's projections in the DFT code, Ir's d orbitals hold 8.05 electrons, and dxy + dx²−y² − (dxz + dyz)/2 − dz² is −0.11, with z along the axis of Vzz. These counts move charge from anions to cations, so they compare only between sites with like neighbours, and to about 0.03 electron. A positive imbalance makes Vzz more positive, but uneven p orbitals, which aren't counted, often outweigh it.", "The gradient at Ir is less sure than the known error says.", "At Y and Si, a coarser mesh of k-points may change the gradient by up to a quarter, or by 0.04 × 10²¹ V/m² where it is small.", "The remaining notes are on the crystal's structure and ground state.", "The crystal lies 68 meV per atom above another structure of this formula, one from the Materials Project in space group Pnma.", "The magnetic order is undecided, since a rougher run with opposed spins, which are slight within the atomic spheres, ended near or below parallel spins and wasn't followed up. DFT often gives a metal weak moments that the real one lacks, so this one's may not be real."]}, "run_times": {"this_property": ["r²SCAN single point with electric field gradients (6 atoms, 3,468 k-points, spin-polarised): 4.2 min on 4 vCPUs (Intel Xeon).", "r²SCAN single point with electric field gradients on a coarser k-mesh as a check (6 atoms, 1,620 k-points, spin-polarised): 1.7 min on 4 vCPUs (Intel Xeon).", "r²SCAN single point (6 atoms, 720 k-points, spin-polarised): 52 s on 4 vCPUs (Intel Xeon).", "Together these used 27 vCPU-minutes."]}}